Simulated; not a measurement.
{"formula": "Ca4Si2O7F2", "space_group": "P2_1/c", "property": "point defect", "of": {"defect": "interstitial F"}, "method": {"name": "r²SCAN supercell at one k-point, searched from several starting structures in PBEsol, relaxed in VASP, given its energies by single points in our DFT code, corrected for its size, and set against HSE06's band edges", "program": "VASP 6.6.1 for the supercells' structures, with our DFT code for their energies, our DFT code for the band edges and the permittivity, and pydefect 0.10.1 for the correction", "known_error": "This sort of defect wasn't checked systematically, but donors' levels deeper than 0.1 eV were 0.4 eV from measured ones on average, and anion vacancies' 0.6 eV, and localised holes were up to 0.8 eV too deep; formation energies were 0.5 eV off for Schottky and Frenkel pairs, nearly all in halides, and a like calculation of neutral oxygen vacancies was 0.8 eV off. All those tests but the oxygen vacancies' had VASP's energies for the supercells, and not our DFT code's. The cells weren't relaxed again in our DFT code, which would usually change the energies only slightly. A capture's relaxation and emission peak are more sensitive to that."}, "notes": ["Charges from +1 to −1 were calculated, in a supercell of 120 atoms whose images lie 11.0 Å apart. There, at one mean-value k-point, away from Γ, VASP relaxed nine defect structures with PBEsol, and then, with r²SCAN, the best at each charge that the defect held. A relaxation stops, often at its first step in the second functional, once it is predicted to gain under 4 meV more in the first or 8 meV in the second, and that gain is counted. One that runs out of steps may have up to 50 meV left. The size correction (after Kumagai and Oba) uses a static permittivity of 7.8 to 9.0 by axis.", "The remaining notes are on the crystal's structure and ground state.", "The gap in r²SCAN is typically 20 to 30% too narrow, by our tests."], "caution": "Some of these results are doubtful; see the notes after them.", "structure": {"cell": {"a": 7.524, "b": 10.527, "c": 10.88, "beta": 109.5}, "sites": [["Ca", "4e", 0.0296, 0.0847, 0.3159], ["Ca", "4e", 0.1639, 0.6326, 0.586], ["Ca", "4e", 0.3298, 0.1351, 0.9239], ["Ca", "4e", 0.4703, 0.5964, 0.2007], ["Si", "4e", 0.227, 0.194, 0.6326], ["Si", "4e", 0.3477, 0.6918, 0.8778], ["O", "4e", 0.0887, 0.2358, 0.4904], ["O", "4e", 0.2184, 0.0467, 0.67], ["O", "4e", 0.2291, 0.2187, 0.2559], ["O", "4e", 0.2209, 0.7195, 0.2599], ["O", "4e", 0.3024, 0.5447, 0.8374], ["O", "4e", 0.3612, 0.7324, 0.0242], ["O", "4e", 0.4363, 0.2292, 0.6209], ["F", "4e", 0.0748, -0.0005, 0.8968], ["F", "4e", 0.4274, 0.505, 0.6003]], "relaxed_in": "r²SCAN", "starting_structure": "a measured one from the Crystallography Open Database"}, "values": {"host_band_gap_eV": 6.45, "stable_charges": [1, 0, -1], "transition_levels": [{"charges": "+1/0", "above_valence_band_eV": null, "below_conduction_band_eV": null}, {"charges": "0/-1", "above_valence_band_eV": 2.25, "below_conduction_band_eV": 4.2, "kind": "hole localised at the defect"}], "formation_energy_with_fermi_level_at_valence_band_top_eV": {"+1": 0.78, "0": 1.66, "-1": 3.91}, "formation_energy_with_fermi_level_in_mid_gap_eV": 0.68, "growth_for_these_energies": {"favours_the_defect": "most", "chemical_potentials_from_elements_at_0_K_eV": {"F": -3.35}, "in_equilibrium_with": ["O₂ gas at 1000 K and 1 bar", "solid CaF₂ from the Materials Project", "solid CaSiO₃ from the Materials Project"]}, "opposite_growth": {"chemical_potentials_from_elements_at_0_K_eV": {"F": -5.5}, "in_equilibrium_with": ["elemental Si", "solid CaF₂ from the Materials Project", "solid Ca₂SiO₄ from the Materials Project"], "adds_to_formation_energy_eV": 2.15}, "unpaired_electrons": {"+1": 0, "0": 1, "-1": 0}, "capture_of_a_carrier": {"charge_before": 0, "captures": "electron", "zero_phonon_line_eV": 4.2, "relaxation_energy_eV": 1.99, "mean_phonon_energy_meV": 70, "huang_rhys_factor": 28.3, "classical_barrier_to_nonradiative_capture_eV": 0.62, "emission_peak_if_radiative_eV": 2.22, "emission_width_at_300_K_eV": 0.94}}, "ground_state": {"method": "r²SCAN", "program": "our DFT code", "energy_above_hull_meV_per_atom": 0, "magnetic_order": "none"}, "notes_on_the_results": {"notes": ["Aligned by the mean electrostatic potential, HSE06's valence-band top lies 0.79 eV below r²SCAN's, and its conduction-band bottom 0.30 eV above r²SCAN's, whose gap is 5.36 eV with the supercell's settings. Unless it is said below, a deep level stays put while those edges move, so its depth changes by that edge's shift.", "The formation energies and levels are from single points in our DFT code with r²SCAN, at the same k-point, on the structures that VASP relaxed: the perfect cell's and the defect's at charges of +1, 0 and −1, and also as the trapped hole distorts it. The elements' energies are our DFT code's too, as the chemical potentials are. The structures, the spins, the orbitals that decide which states count and the relaxation that follows a capture are VASP's. So are r²SCAN's own gap and band edges above, and the energy by which the perfect crystal traps a carrier, which therefore compares only roughly with the energies here.", "The level (+1/0) isn't settled, since if the localised hole comes out too deep, it comes out too near the valence band. The crossing (+1/−1) doesn't depend on that, and lies 1.57 eV above the valence-band top. At the level (0/−1) the hole is localised on and around one O (one with 3 Ca and 1 Si neighbours). Its energy is taken from the orbital that it empties, in the distorted cell with that orbital filled, since r²SCAN would spread it out, and moves with the valence-band top from r²SCAN to HSE06.", "At a charge of −1, it has 3 Ca at 2.24 to 2.61 Å and 3 O at 2.47 to 2.73 Å. At a charge of +1, it has 3 Ca at 2.25 to 2.39 Å, 1 Si at 2.38 Å and 2 O at 2.55 Å, and 2 O atoms have moved 1.8 to 2.3 Å away from it. At a charge of 0 the defect has the localised hole. 54% of its orbital is on one O, with 34% on one F and 6% on another O nearby. The first O's bond to Si, of 1.61 Å, lengthens by 0.04 Å, and its 3 bonds to Ca, of 2.29 to 2.40 Å, lengthen by between 0.03 and 0.20 Å.", "From its element at 0 K, whatever else that would form, it costs 3.35 eV less.", "At a charge of 0 the defect can capture an electron from the conduction-band bottom, which frees 4.20 eV. The atoms then move, by 2.9 amu^½ Å in mass-weighted distance, and give 1.99 eV to phonons, so the emission peaks at 2.22 eV. Of that relaxation, 0.41 eV is the correction for the cell's size, mostly for the ions' polarisation beyond it. The motion and its forces are only those within the cell. By the forces that set off that motion, the phonons' mean energy is 70 meV, and so the Huang–Rhys factor is 28. That makes the band 0.88 eV wide at half its height in the cold, and 0.94 eV at 300 K. The two states' parabolas cross 0.62 eV up, which is the classical barrier to capture without light. Any error in HSE06's gap passes into these energies. Stiff modes rule the phonons' mean energy, so the Huang–Rhys factor is a lower bound. In our tests in GaN, this method's emission peaks were 0.15 to 0.9 eV too low.", "By this method a hole also traps itself in the perfect crystal, by 1.17 eV, so no more than the rest of its depth binds it to the defect.", "These numbers aren't settled, and are only for information. Counted from the valence-band top, the runs put the level (+1/0) at 0.88 eV.", "F₂ and O₂ are taken as no richer than at 1000 K and 1 bar, and all else is at 0 K. With the Fermi level less than 2.55 eV below the conduction-band bottom its energy is below zero, so it would form until it had pushed the Fermi level back.", "The charge 0 may not be stable, since its hole moves with a band edge that may lie far beyond HSE06's. Only its likeliest places were calculated, so a lower one may have been missed. Only the nearest neighbours are listed, so longer bonds may be left out. HSE06 often makes so wide a gap too narrow, by a few tenths of an eV or, in the widest, by over 2 eV, so levels may lie further from one edge or both than is given, and one just inside the true gap may be missed. The edges' error also passes into the formation energies of charged states, and of those with a shallow or localised carrier."]}, "run_times": {"this_property": ["Our DFT code, r²SCAN single point (60 atoms, 20 k-points): 13 s on 16 vCPUs (AMD EPYC).", "Our DFT code, HSE06 single point with band energies (60 atoms, 6 k-points, bands at 1 k-point): 3.2 min on 32 vCPUs (AMD EPYC).", "Our DFT code, r²SCAN single point with band energies (60 atoms, 24 k-points, bands at 4 k-points): 23 s on 16 vCPUs (AMD EPYC).", "Our DFT code, r²SCAN DFPT Γ-point phonons, permittivity and Born charges with their ground state (60 atoms, 20 k-points, further k-points of its own for the field's response): 6.3 min on 16 vCPUs (AMD EPYC).", "pydefect, finite-size charge corrections, 18 runs: 2 to 4 s each on 4 vCPUs, summing to 46 s.", "Our DFT code, r²SCAN single point, 5 runs (1 k-point): from 48 s to 2.0 min (both of those: 121 atoms, charged cell) on 4 vCPUs (Intel Xeon), summing to 6.5 min.", "Our DFT code, r²SCAN single point with band energies (60 atoms, 24 k-points, bands at 12 k-points): 2.9 min on 4 vCPUs (Intel Xeon).", "Its runs, timed or not, include those on the perfect crystal, and any on an element, but not those behind its hull of competing phases."]}}